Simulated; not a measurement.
{"formula": "CuNiCo4S8", "space_group": "F-43m", "property": "magnetic ground state among collinear orders", "method": {"name": "r²SCAN", "program": "dft", "known_error": "On metals of V to Ni other than oxides and halides in our tests, it told rightly whether a magnet has a net moment or is an antiferromagnet in 82 of 96, made strong magnets' net moments 14% too large on average, and gave moments to 13 of 22 that have no magnetic order. Its competing phases and elements may have used any of our builds. Put on one zero, their energies agreed within 0.13 meV per atom in nine of ten, but about one magnetic run in fifty ended in another state."}, "notes": ["The moments are spins alone, and a site's is that within a sphere whose radius is about 0.4 of its atom's shortest bond.", "A label such as S1 counts that element's sites, in the structure's order.", "Plain r²SCAN's moments in the antiferromagnetic metals that we tested were about right where the measured ones are large, but 1 to 2 μB too high where those are about 2 μB or less. Plain r²SCAN also gives moments, small or large, to many metals that have no magnetic order.", "Without a U, r²SCAN can turn an insulating sulfide or selenide with moments into a metal, as r²SCAN did GaV₄S₈ in our tests, though most such metals had no gap in HSE06 either."], "caution": "Some of these results are doubtful; see the notes after them.", "structure": {"cell": {"a": 9.388}, "sites": [["Cu", "4a", 0, 0, 0], ["Ni", "4c", 0.25, 0.25, 0.25], ["Co", "16e", 0.6257, 0.6257, 0.6257], ["S", "16e", 0.3849, 0.3849, 0.3849], ["S", "16e", 0.8629, 0.8629, 0.8629]], "relaxed_in": "r²SCAN", "starting_structure": "a calculated one from the Materials Project"}, "values": {"magnetic_order": "antiferromagnetic", "kind_of_order_is_decided_in_this_method": true, "net_moment_μB_per_formula_unit": 0.0, "site_moments_μB": {"Ni": [0.75, -0.75], "Co": 0.0, "S1": [0.04, -0.04]}, "list_of_orders": [{"order": "the ground state's order (spins opposed in half of the Ni–Ni pairs at 6.62 Å)", "energy_meV_per_magnetic_atom": -17.0}, {"order": "parallel spins (0.3 μB on Ni)", "energy_meV_per_magnetic_atom": -3.8}, {"order": "spins opposed in 2/3 of the Ni–Ni pairs at 6.62 Å (0.3 μB on Ni)", "energy_meV_per_magnetic_atom": -2.4}, {"order": "no moments", "energy_meV_per_magnetic_atom": 0}]}, "ground_state": {"method": "r²SCAN", "program": "dft", "energy_above_hull_meV_per_atom": 2}, "notes_on_the_results": {"notes": ["By their coarse meshes of k-points, the list's energies can be several meV off.", "Spins are opposed in half of the Ni–Ni pairs at 6.64 Å and in all at 9.39 Å. The spins form alternating (111) layers, 5.4 Å apart. Only some starts reach its moments, and DFT often gives such a metal moments that the real one lacks, so this one's may not be real.", "This is the lowest state found from 11 collinear starts. The list's distances and energies, per Ni, are from rougher runs with fewer k-points, on the structure relaxed from parallel spins. With the two compared states relaxed and with the full k-points, this state lies 19.5 meV per Ni below the state without moments."]}}